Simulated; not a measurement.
{"property": "how strain changes a hop's barrier", "host": "wurtzite BeO", "formula": "BeO", "defect": "an interstitial Ni", "symbol": "Ni_i", "method": "Plane-wave PAW DFT, in a supercell of 224 sites with one k-point away from Γ, Gaussian smearing of 0.01 eV and no symmetry, at 0 K and without vibrations, dispersion or spin–orbit coupling. The starts are the lowest form and the highest saddle of the lowest path for long-range travel that a search with elastic bands had found in r²SCAN, without strain and with an older build. r²SCAN relaxed the atoms to 0.005 eV/Å without strain, and to 0.01 at each strain of the series. The saddle, to twice those forces, came from a minimum-mode search that tested its curvature and order once but not its ends, and was mostly followed by relaxations across that mode and our own Newton steps along it. HSE06 and PBEsol each moved the atoms again, without strain. Each method has its own lattice and elastic constants, and its cutoff's middle is 570 eV in r²SCAN, 510 eV in HSE06 and 510 eV in PBEsol. Each relaxed cell was searched for lower electronic states. A strained one starts from the unstrained structure and magnetic order, so another form may come lower under strain. Dipoles come from the stress less the perfect supercell's, averaged over the defect's own symmetry.", "known_error": "This kind missed its check against measurements. The main methods missed five measured migration volumes, all small, by 93% of their mean size on average. Only one was in a host with a gap, germanium, where r²SCAN has the right sign but over twice the size. No saddle's anisotropy was checked. A migration volume can depend on the supercell's size, mostly in oxides and Ge. In r²SCAN a larger supercell changed 13 of 77 migration volumes by over 10% and 0.5 Å³, with a median of 19% among those. Ten of them were among the 32 in oxides, and two among the five in Ge.", "definitions": "Strain and stress are positive in tension. The conventional cell's a lies along x and its b in the plane of x and y, and tensors are listed as xx, yy, zz, yz, xz and xy. The elastic dipole is minus the formation energy's slope in the strain, with the atoms' chemical potentials fixed. The relaxation volume is that energy's slope in the pressure, where 1 Å³ is 6.24 meV/GPa. It's the crystal's change of volume at a fixed number of sites. An atom's listed neighbours are only its nearest, and may leave out bonds that are over about a tenth longer. The barrier is the saddle's energy over the lowest form's, which needn't lie beside it, and leaves out the defect's formation. The migration dipole is the saddle's less the mean over the lowest form's orientations, and a positive migration volume means that pressure raises the barrier. Under biaxial strain the crystal is a film on the named plane with a free face, and under uniaxial stress a bar along the named direction with free sides, both by linear elasticity. Slopes are for the printed orientation under each equivalent plane or direction. The series takes at each sign the one that lowers the energy most, as if the defect could turn, and does so for the form and the saddle separately, so it gives the easiest copy of this hop, which needn't be enough for long-range travel. The barrier's slopes hold only while a strain splits the lowest form's orientations by less than kT.", "notes": ["Another saddle on the path lay within 0.15 eV of this one, and could become the highest under strain.", "Another form lay within 0.15 eV of the lowest, and could fall below it under strain.", "This charge needn't be the stable one at a given Fermi level.", "Without strain, one such path runs only within one plane, or any equivalent one, and the search found none as low that spreads further."], "host_crystal": {"space_group": "P6_3mc", "a_b_c_Å": {"r²SCAN": [2.691, 2.691, 4.371], "HSE06": [2.684, 2.684, 4.357], "PBEsol": [2.692, 2.692, 4.371]}, "volume_per_atom_Å3": {"r²SCAN": 6.85, "HSE06": 6.8, "PBEsol": 6.86}, "bulk_modulus_GPa": {"r²SCAN": 225, "HSE06": 228, "PBEsol": 217}, "elastic_constants_in_r²SCAN_GPa": {"C11": 462, "C12": 125, "C13": 87, "C33": 501, "C44": 149, "C66": 168}, "band_gap_eV": {"r²SCAN": 8.56, "HSE06": 9.65, "PBEsol": 7.52}, "gap_under_pressure_meV_per_GPa": {"r²SCAN": 49.3, "HSE06": 50.0, "PBEsol": 48.1}}, "lowest_form": {"charge": 0, "net_spin_μB": 0, "structure_in_r²SCAN": {"point_group_within_0.1_Å": "m", "in_words": "One Ni lies between the sites, with 2 O at 1.76 Å, 1 Be at 1.81 Å and 4 Be at 2.10 to 2.20 Å. One Be has 2 O at 1.51 to 1.54 Å and 1 Ni at 1.81 Å, and lies 0.59 Å from a site of Be, which in the perfect crystal has 4 neighbours at a mean 1.65 Å. The host's other largest moves are O by 0.46 Å and O by 0.46 Å.", "nearest_atoms_Å": ["Be -0.68 0.39 0.46", "Ni 0.68 -0.39 -0.46", "O -1.77 1.02 -0.36", "O -0.35 0.20 1.95", "O -0.30 -1.86 -0.50", "O 1.46 1.19 -0.49", "Be 1.12 -2.34 0.18", "Be 2.59 0.20 0.18", "Be -0.27 -1.50 -2.10", "Be 1.17 0.98 -2.10"]}, "Bader_charges_and_volumes_in_r²SCAN": "Ni -0.19 e and 11.4 Å³; Be +1.69 e and 1.6 Å³; the perfect host's Be +1.76 e and 1.4 Å³; the perfect host's O -1.76 e and 12.3 Å³", "elastic_dipole_eV": {"r²SCAN": [26.9, 26.3, 19.3, 1.3, -2.3, -0.5], "HSE06": [26.8, 26.4, 19.2, 1.3, -2.2, -0.3], "PBEsol": [25.4, 24.7, 18.7, 1.1, -1.9, -0.7]}, "relaxation_volume_Å3": {"r²SCAN": 17.2, "HSE06": 17.0, "PBEsol": 16.9}}, "saddle": {"charge": 0, "net_spin_μB": 0, "structure_in_r²SCAN": {"point_group_within_0.1_Å": "1", "in_words": "One Ni lies between the sites, with 3 O at 1.77 to 2.01 Å, 2 Be at 1.84 to 1.94 Å, 1 Be at 2.11 Å and 1 Be at 2.28 Å. One O has 3 Be at 1.54 to 1.59 Å and 1 Ni at 1.77 Å, and lies 0.64 Å from a site of O, which in the perfect crystal has 4 neighbours at a mean 1.65 Å. The host's other largest moves are Be by 0.53 Å and Be by 0.48 Å.", "nearest_atoms_Å": ["O 0.84 0.10 0.24", "Ni -0.84 -0.10 -0.24", "Be 1.78 -0.94 0.88", "Be 0.76 0.05 -1.32", "Be 0.37 1.47 0.89", "Be -1.39 -1.23 1.10", "O -2.62 -0.20 0.33", "O -1.29 -1.04 -1.96", "Be -2.57 -0.20 -1.46"]}, "Bader_charges_and_volumes_in_r²SCAN": "Ni -0.13 e and 11.3 Å³; O -1.63 e and 10.4 Å³", "elastic_dipole_eV": {"r²SCAN": [31.7, 23.4, 17.9, -2.2, 0.0, 5.9], "HSE06": [31.8, 23.1, 17.8, -1.9, -0.1, 6.0], "PBEsol": [29.6, 22.1, 17.7, -2.1, -0.2, 5.3]}, "relaxation_volume_Å3": {"r²SCAN": 17.4, "HSE06": 17.1, "PBEsol": 17.0}}, "hop": {"largest_moves_between_its_ends": "Ni by (0.4, -0.7, -0.8) Å", "barrier_eV": {"r²SCAN": 0.46, "HSE06": 0.44, "PBEsol": 0.42}, "migration_dipole_eV": {"r²SCAN": [5.1, -3.2, -1.4, -2.2, 0.0, 5.9], "HSE06": [5.2, -3.5, -1.4, -1.9, -0.1, 6.0], "PBEsol": [4.5, -3.0, -1.0, -2.1, -0.2, 5.3]}, "migration_volume_Å3": {"r²SCAN": 0.1, "HSE06": 0.1, "PBEsol": 0.1}, "slopes_of_the_barrier": {"meV_per_%_of_biaxial_strain": {"(0 0 1)": {"r²SCAN": -24, "HSE06": -22, "PBEsol": -19}}, "meV_per_%_of_strain_under_uniaxial_stress": {"[1 0 0]": {"r²SCAN": -61, "HSE06": -63, "PBEsol": -54}, "[1 1 0]": {"r²SCAN": -47, "HSE06": -46, "PBEsol": -41}, "[0 1 0]": {"r²SCAN": 80, "HSE06": 83, "PBEsol": 74}}}, "classical_rates_with_an_assumed_prefactor_of_1e13_per_s": {"at_400_°C": {"log10_of_hops_per_s": {"r²SCAN": 9.6, "HSE06": 9.7, "PBEsol": 9.9}, "factor_at_1_GPa_of_pressure": {"r²SCAN": 0.99, "HSE06": 0.99, "PBEsol": 0.99}, "range_of_the_methods_in_decades": 0.3}}}, "agreement_of_the_methods": "Each of the defect's volumes and slopes has 3 methods. Of the 6 that aren't close to zero, they agree on every sign, and their range is a median 12% of the largest size.", "series_in_r²SCAN": {"hydrostatic_pressure": {"volume_change_%": [-1.5, 0.0, 1.5], "pressure_GPa": [3.47, 0.0, -3.27], "lowest_form": {"change_in_formation_energy_meV": [368, 0, -357], "mean_distance_from_Ni_to_its_2_nearest_O_Å": [1.76, 1.765, 1.77]}, "saddle": {"change_in_formation_energy_meV": [370, 0, -360], "mean_distance_from_Ni_to_its_2_nearest_O_Å": [1.817, 1.821, 1.826]}, "barrier_eV": [0.463, 0.461, 0.458]}, "biaxial_strain_on_(0 0 1)": {"strain_%": [-2.0, -1.0, 0.0, 1.0, 2.0], "stress_GPa": [-12.19, -5.82, 0.0, 5.32, 10.16], "volume_change_per_unit_strain": 1.65, "lowest_form": {"change_in_formation_energy_meV": [968, 474, 0, -456, -893], "mean_distance_from_Ni_to_its_2_nearest_O_Å": [1.744, 1.755, 1.765, 1.776, 1.787]}, "saddle": {"change_in_formation_energy_meV": [986, 493, 0, -485, -959], "mean_distance_from_Ni_to_its_2_nearest_O_Å": [1.805, 1.813, 1.821, 1.83, 1.838]}, "barrier_eV": [0.48, 0.479, 0.461, 0.432, 0.395]}, "uniaxial_stress_along_[1 0 0]_unless_another_is_named": {"strain_%": [-1.0, 0.0, 1.0], "stress_GPa": [-4.33, 0.0, 4.08], "volume_change_per_unit_strain": 0.62, "lowest_form": {"direction": ["[1 1 0]", null, "[1 0 0]"], "change_in_formation_energy_meV": [172, 0, -181], "mean_distance_from_Ni_to_its_2_nearest_O_Å": [1.757, 1.765, 1.767]}, "saddle": {"direction": ["[0 1 0]", null, "[1 0 0]"], "change_in_formation_energy_meV": [93, 0, -231], "mean_distance_from_Ni_to_its_2_nearest_O_Å": [1.815, 1.821, 1.824]}, "barrier_eV": [0.382, 0.461, 0.411]}}, "run_times": ["r²SCAN relaxation and search for lower states of the perfect supercell, in the DFT code (224 atoms): 176 s on 8 vCPUs (AMD EPYC).", "r²SCAN relaxation and search for lower states, in the DFT code (225 atoms): 266 s on 8 vCPUs (AMD EPYC 9755).", "r²SCAN relaxations and searches for lower states under strain of the perfect supercell, in the DFT code, 5 runs (224 atoms): 192 to 613 s each on 8 vCPUs (AMD EPYC).", "r²SCAN relaxations and searches for lower states under strain, in the DFT code (225 atoms): 1,985 s on 8 vCPUs (AMD EPYC 9755).", "r²SCAN saddle search and search for lower states, in the DFT code (225 atoms): 888 s on 8 vCPUs (AMD EPYC 9755).", "r²SCAN saddle searches and searches for lower states under strain, in the DFT code (225 atoms): 2,313 s on 8 vCPUs (AMD EPYC 9755).", "HSE06 relaxation and search for lower states of the perfect supercell, in the DFT code (224 atoms): 24 s on one H200.", "HSE06 relaxation and search for lower states, in the DFT code (225 atoms): 26 s on one H100.", "HSE06 saddle search and search for lower states, in the DFT code (225 atoms): 31 s on one H100.", "PBEsol relaxation and search for lower states of the perfect supercell, in the DFT code (224 atoms): 72 s on 8 vCPUs (AMD EPYC).", "PBEsol relaxation and search for lower states, in the DFT code (225 atoms): 132 s on 8 vCPUs (AMD EPYC 9755).", "PBEsol saddle search and search for lower states, in the DFT code (225 atoms): 111 s on 8 vCPUs (AMD EPYC 9755)."]}